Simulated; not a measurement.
{"material": "amorphous Zr₀.₆Hf₀.₄O₂ on GaN", "family": "amorphous insulators on GaN and silicon carbide", "design": {"channel": "GaN", "host": "Zr", "guest": "Hf", "share": 0.4, "nitrogen": 0}, "what": "one periodic stack of amorphous Zr₀.₆Hf₀.₄O₂ and GaN(0001), with two interfaces", "formula": "Ga120Hf14Zr21H18N120O79", "method": "Quenched from the melt with the learned potential PET-MAD, and partly relaxed in r²SCAN with the channel's inner planes held. The barriers use this stack's line-up, HSE06 edges for the channel, and dielectric-dependent PBE0 edges for the vibrating glass. The channel is two mirrored halves, whose backs are capped with hydrogen and face each other across a gap.", "check_against_measurements": {"summary": "Barriers for holes were compared with 18 photoemission values from three groups, mostly of simple oxides on GaN. A change of insulator within one group's values was 0.63 eV off, against 1.03 eV for predicting no change, but among the metal oxides alone it was hardly better than predicting no change. Barriers for electrons failed the same check (1.6 eV off, no better than no change), and oxynitrides, the interface's own dipole and the other properties are unchecked.", "properties": {"barrier for holes": {"bar": "missed, with an error in a change of 0.63 eV, where 0.5 was allowed and predicting no change gives 1.03", "least_change_taken_as_resolved": "0.65 eV"}}, "failed": {"barrier for electrons": "an error in a change of 1.63 eV, against a bar of 0.50 and 1.60 for predicting no change"}}, "known_limit": "Against 12 measured cases on GaN and SiC, ten of this method's conduction edges were within about 0.8 eV, as often high as low. MgO's was about 3 eV too low, and that of an oxide of Al and Ti 1.5 eV too high. So a change in the barrier for electrons between insulators was no better than predicting none.", "caveats": ["By our own rule, a cell is partly crystallised if its cations' strongest Bragg peak is over half a perfect crystal's. Glassy ones have 0.15 to 0.4 of it, and some lie between.", "The hybrid's gaps of these glasses can miss those of real films by about 2 eV either way. Silica's is 9.9 eV against a measured 8.9 (Afanas'ev and Stesmans, 2000), and MgO's barriers on GaN are 2.3 eV for holes and 0.1 for electrons, against a measured 1.2 and 2.8 (Supardan and colleagues, 2019)."], "against_photoemission": "This very pair wasn't compared. In the check's ZrO₂ on GaN, the insulator's conduction edge over the channel's valence edge is 0.32 eV below one group's measured value, and the barrier for holes is 0.75 eV above one group's measured value. This design may miss by another amount.", "quench_ps": 13.8, "partly_crystallised": false, "strongest_bragg_peak_of_the_cations": 0.267, "barriers_ev": {"electrons": 1.112, "holes": 1.366}, "r2scan_gap_at_one_k_point_ev": 2.094, "largest_force_left_ev_angstrom": 0.187, "structure_from_learned_potential": {"lattice_angstrom": [[9.567, 5.524, 0.0], [-9.567, 5.524, 0.0], [0.0, 0.0, 45.01]], "sites_fractional": [["Ga", 0.0137, 0.5079, 0.6228], ["Ga", 0.1679, 0.8342, 0.6236], ["Ga", 0.0058, 0.0044, 0.6243], ["Ga", 0.1675, 0.3356, 0.6215], ["Ga", 0.341, 0.6757, 0.6244], ["Ga", 0.3362, 0.1678, 0.6239], ["Ga", 0.4999, 0.4988, 0.625], ["Ga", 0.6744, 0.8315, 0.6232], ["Ga", 0.5075, 0.0027, 0.623], ["Ga", 0.6706, 0.341, 0.6234], ["Ga", 0.8392, 0.6692, 0.6241], ["Ga", 0.8383, 0.1762, 0.6251], ["N", 0.1766, 0.6749, 0.6082], ["N", 0.3381, 0.0011, 0.6104], ["N", 0.1708, 0.1693, 0.6086], ["N", 0.3373, 0.506, 0.6104], ["N", 0.5095, 0.8375, 0.609], ["N", 0.5014, 0.3354, 0.6092], ["N", 0.6684, 0.6629, 0.6093], ["N", 0.8375, 0.0059, 0.6111], ["N", 0.6709, 0.1725, 0.6095], ["N", 0.8422, 0.5037, 0.61], ["N", 0.0025, 0.8359, 0.6091], ["N", 0.0023, 0.3363, 0.6083], ["Ga", 0.1683, 0.668, 0.5655], ["Ga", 0.3339, 0.0, 0.5663], ["Ga", 0.1671, 0.1665, 0.5656], ["Ga", 0.3345, 0.5015, 0.5663], ["Ga", 0.5011, 0.8336, 0.5658], ["Ga", 0.4999, 0.3337, 0.566], ["Ga", 0.6666, 0.6656, 0.566], ["Ga", 0.8342, 0.0014, 0.5666], ["Ga", 0.6676, 0.1676, 0.5661], ["Ga", 0.8346, 0.5006, 0.5662], ["Ga", 0.0002, 0.8335, 0.566], ["Ga", 0.9997, 0.3334, 0.5654], ["N", 0.0, 0.5, 0.5514], ["N", 0.1667, 0.8333, 0.5514], ["N", 0.0, 0.0, 0.5514], ["N", 0.1667, 0.3333, 0.5514], ["N", 0.3333, 0.6667, 0.5514], ["N", 0.3333, 0.1667, 0.5514], ["N", 0.5, 0.5, 0.5514], ["N", 0.6667, 0.8333, 0.5514], ["N", 0.5, 0.0, 0.5514], ["N", 0.6667, 0.3333, 0.5514], ["N", 0.8333, 0.6667, 0.5514], ["N", 0.8333, 0.1667, 0.5514], ["Ga", 0.0, 0.5, 0.508], ["Ga", 0.1667, 0.8333, 0.508], ["Ga", 0.0, 0.0, 0.508], ["Ga", 0.1667, 0.3333, 0.508], ["Ga", 0.3333, 0.6667, 0.508], ["Ga", 0.3333, 0.1667, 0.508], ["Ga", 0.5, 0.5, 0.508], ["Ga", 0.6667, 0.8333, 0.508], ["Ga", 0.5, 0.0, 0.508], ["Ga", 0.6667, 0.3333, 0.508], ["Ga", 0.8333, 0.6667, 0.508], ["Ga", 0.8333, 0.1667, 0.508], ["N", 0.1667, 0.6667, 0.4937], ["N", 0.3333, 1.0, 0.4937], ["N", 0.1667, 0.1667, 0.4937], ["N", 0.3333, 0.5, 0.4937], ["N", 0.5, 0.8333, 0.4937], ["N", 0.5, 0.3333, 0.4937], ["N", 0.6667, 0.6667, 0.4937], ["N", 0.8333, 1.0, 0.4937], ["N", 0.6667, 0.1667, 0.4937], ["N", 0.8333, 0.5, 0.4937], ["N", 0.0, 0.8333, 0.4937], ["N", 1.0, 0.3333, 0.4937], ["Ga", 0.1667, 0.6667, 0.4503], ["Ga", 0.3333, 1.0, 0.4503], ["Ga", 0.1667, 0.1667, 0.4503], ["Ga", 0.3333, 0.5, 0.4503], ["Ga", 0.5, 0.8333, 0.4503], ["Ga", 0.5, 0.3333, 0.4503], ["Ga", 0.6667, 0.6667, 0.4503], ["Ga", 0.8333, 1.0, 0.4503], ["Ga", 0.6667, 0.1667, 0.4503], ["Ga", 0.8333, 0.5, 0.4503], ["Ga", 0.0, 0.8333, 0.4503], ["Ga", 1.0, 0.3333, 0.4503], ["N", 0.0, 0.5, 0.436], ["N", 0.1667, 0.8333, 0.436], ["N", 0.0, 0.0, 0.436], ["N", 0.1667, 0.3333, 0.436], ["N", 0.3333, 0.6667, 0.436], ["N", 0.3333, 0.1667, 0.436], ["N", 0.5, 0.5, 0.436], ["N", 0.6667, 0.8333, 0.436], ["N", 0.5, 0.0, 0.436], ["N", 0.6667, 0.3333, 0.436], ["N", 0.8333, 0.6667, 0.436], ["N", 0.8333, 0.1667, 0.436], ["Ga", 0.0, 0.5, 0.3926], ["Ga", 0.1667, 0.8333, 0.3926], ["Ga", 0.0, 0.0, 0.3926], ["Ga", 0.1667, 0.3333, 0.3926], ["Ga", 0.3333, 0.6667, 0.3926], ["Ga", 0.3333, 0.1667, 0.3926], ["Ga", 0.5, 0.5, 0.3926], ["Ga", 0.6667, 0.8333, 0.3926], ["Ga", 0.5, 0.0, 0.3926], ["Ga", 0.6667, 0.3333, 0.3926], ["Ga", 0.8333, 0.6667, 0.3926], ["Ga", 0.8333, 0.1667, 0.3926], ["N", 0.1667, 0.6667, 0.3783], ["N", 0.3333, 1.0, 0.3783], ["N", 0.1667, 0.1667, 0.3783], ["N", 0.3333, 0.5, 0.3783], ["N", 0.5, 0.8333, 0.3783], ["N", 0.5, 0.3333, 0.3783], ["N", 0.6667, 0.6667, 0.3783], ["N", 0.8333, 1.0, 0.3783], ["N", 0.6667, 0.1667, 0.3783], ["N", 0.8333, 0.5, 0.3783], ["N", 0.0, 0.8333, 0.3783], ["N", 1.0, 0.3333, 0.3783], ["H", 0.3333, 1.0, 0.3557], ["H", 0.1667, 0.1667, 0.3557], ["H", 0.3333, 0.5, 0.3557], ["H", 0.5, 0.8333, 0.3557], ["H", 0.6667, 0.6667, 0.3557], ["H", 0.6667, 0.1667, 0.3557], ["H", 0.8333, 0.5, 0.3557], ["H", 0.0, 0.8333, 0.3557], ["H", 1.0, 0.3333, 0.3557], ["Ga", 0.9985, 0.5024, 0.0005], ["Ga", 0.1641, 0.8315, 0.0], ["Ga", 0.0006, 0.9963, 0.0004], ["Ga", 0.1613, 0.3307, 0.0002], ["Ga", 0.331, 0.6629, 0.9983], ["Ga", 0.3318, 0.1651, 0.0028], ["Ga", 0.4977, 0.4937, 0.0003], ["Ga", 0.6639, 0.8299, 0.999], ["Ga", 0.4983, 0.9937, 0.9979], ["Ga", 0.6665, 0.3278, 0.0016], ["Ga", 0.8298, 0.6615, 0.0019], ["Ga", 0.8264, 0.1589, 0.0008], ["N", 0.1676, 0.6675, 0.0144], ["N", 0.3329, 0.9967, 0.0136], ["N", 0.1641, 0.1659, 0.0148], ["N", 0.3312, 0.4953, 0.0134], ["N", 0.4974, 0.8276, 0.0136], ["N", 0.4999, 0.3305, 0.0153], ["N", 0.6625, 0.6629, 0.014], ["N", 0.8321, 0.993, 0.0143], ["N", 0.6615, 0.159, 0.0146], ["N", 0.8306, 0.496, 0.0151], ["N", 0.9972, 0.8298, 0.0148], ["N", 0.9939, 0.3312, 0.014], ["Ga", 0.1675, 0.6671, 0.0575], ["Ga", 0.3339, 0.999, 0.0574], ["Ga", 0.166, 0.1668, 0.058], ["Ga", 0.3333, 0.4998, 0.0572], ["Ga", 0.4996, 0.8325, 0.057], ["Ga", 0.5004, 0.3336, 0.0582], ["Ga", 0.6659, 0.6667, 0.0575], ["Ga", 0.833, 0.9985, 0.0576], ["Ga", 0.6656, 0.165, 0.0577], ["Ga", 0.8333, 0.4994, 0.0582], ["Ga", 0.0001, 0.8333, 0.0579], ["Ga", 0.999, 0.3331, 0.0575], ["N", 0.0, 0.5, 0.0719], ["N", 0.1667, 0.8333, 0.0719], ["N", 0.0, 0.0, 0.0719], ["N", 0.1667, 0.3333, 0.0719], ["N", 0.3333, 0.6667, 0.0719], ["N", 0.3333, 0.1667, 0.0719], ["N", 0.5, 0.5, 0.0719], ["N", 0.6667, 0.8333, 0.0719], ["N", 0.5, 0.0, 0.0719], ["N", 0.6667, 0.3333, 0.0719], ["N", 0.8333, 0.6667, 0.0719], ["N", 0.8333, 0.1667, 0.0719], ["Ga", 0.0, 0.5, 0.1154], ["Ga", 0.1667, 0.8333, 0.1154], ["Ga", 0.0, 0.0, 0.1154], ["Ga", 0.1667, 0.3333, 0.1154], ["Ga", 0.3333, 0.6667, 0.1154], ["Ga", 0.3333, 0.1667, 0.1154], ["Ga", 0.5, 0.5, 0.1154], ["Ga", 0.6667, 0.8333, 0.1154], ["Ga", 0.5, 0.0, 0.1154], ["Ga", 0.6667, 0.3333, 0.1154], ["Ga", 0.8333, 0.6667, 0.1154], ["Ga", 0.8333, 0.1667, 0.1154], ["N", 0.1667, 0.6667, 0.1296], ["N", 0.3333, 1.0, 0.1296], ["N", 0.1667, 0.1667, 0.1296], ["N", 0.3333, 0.5, 0.1296], ["N", 0.5, 0.8333, 0.1296], ["N", 0.5, 0.3333, 0.1296], ["N", 0.6667, 0.6667, 0.1296], ["N", 0.8333, 1.0, 0.1296], ["N", 0.6667, 0.1667, 0.1296], ["N", 0.8333, 0.5, 0.1296], ["N", 0.0, 0.8333, 0.1296], ["N", 1.0, 0.3333, 0.1296], ["Ga", 0.1667, 0.6667, 0.1731], ["Ga", 0.3333, 1.0, 0.1731], ["Ga", 0.1667, 0.1667, 0.1731], ["Ga", 0.3333, 0.5, 0.1731], ["Ga", 0.5, 0.8333, 0.1731], ["Ga", 0.5, 0.3333, 0.1731], ["Ga", 0.6667, 0.6667, 0.1731], ["Ga", 0.8333, 1.0, 0.1731], ["Ga", 0.6667, 0.1667, 0.1731], ["Ga", 0.8333, 0.5, 0.1731], ["Ga", 0.0, 0.8333, 0.1731], ["Ga", 1.0, 0.3333, 0.1731], ["N", 0.0, 0.5, 0.1873], ["N", 0.1667, 0.8333, 0.1873], ["N", 0.0, 0.0, 0.1873], ["N", 0.1667, 0.3333, 0.1873], ["N", 0.3333, 0.6667, 0.1873], ["N", 0.3333, 0.1667, 0.1873], ["N", 0.5, 0.5, 0.1873], ["N", 0.6667, 0.8333, 0.1873], ["N", 0.5, 0.0, 0.1873], ["N", 0.6667, 0.3333, 0.1873], ["N", 0.8333, 0.6667, 0.1873], ["N", 0.8333, 0.1667, 0.1873], ["Ga", 0.0, 0.5, 0.2308], ["Ga", 0.1667, 0.8333, 0.2308], ["Ga", 0.0, 0.0, 0.2308], ["Ga", 0.1667, 0.3333, 0.2308], ["Ga", 0.3333, 0.6667, 0.2308], ["Ga", 0.3333, 0.1667, 0.2308], ["Ga", 0.5, 0.5, 0.2308], ["Ga", 0.6667, 0.8333, 0.2308], ["Ga", 0.5, 0.0, 0.2308], ["Ga", 0.6667, 0.3333, 0.2308], ["Ga", 0.8333, 0.6667, 0.2308], ["Ga", 0.8333, 0.1667, 0.2308], ["N", 0.1667, 0.6667, 0.245], ["N", 0.3333, 1.0, 0.245], ["N", 0.1667, 0.1667, 0.245], ["N", 0.3333, 0.5, 0.245], ["N", 0.5, 0.8333, 0.245], ["N", 0.5, 0.3333, 0.245], ["N", 0.6667, 0.6667, 0.245], ["N", 0.8333, 1.0, 0.245], ["N", 0.6667, 0.1667, 0.245], ["N", 0.8333, 0.5, 0.245], ["N", 0.0, 0.8333, 0.245], ["N", 1.0, 0.3333, 0.245], ["H", 0.3333, 1.0, 0.2677], ["H", 0.1667, 0.1667, 0.2677], ["H", 0.3333, 0.5, 0.2677], ["H", 0.5, 0.8333, 0.2677], ["H", 0.6667, 0.6667, 0.2677], ["H", 0.6667, 0.1667, 0.2677], ["H", 0.8333, 0.5, 0.2677], ["H", 0.0, 0.8333, 0.2677], ["H", 1.0, 0.3333, 0.2677], ["O", 0.9889, 0.9288, 0.8663], ["Zr", 0.4056, 0.6694, 0.8662], ["Hf", 0.8788, 0.4899, 0.7423], ["O", 0.6554, 0.3085, 0.9609], ["Zr", 0.5222, 0.348, 0.7538], ["O", 0.9595, 0.4582, 0.8195], ["O", 0.3353, 0.1751, 0.9613], ["O", 0.3769, 0.7323, 0.6651], ["O", 0.7009, 0.3279, 0.7739], ["O", 0.2501, 0.5335, 0.8937], ["O", 0.1367, 0.8643, 0.9052], ["O", 0.7001, 0.4949, 0.7262], ["O", 0.6042, 0.4625, 0.9053], ["O", 0.2361, 0.6041, 0.8391], ["O", 0.3259, 0.1664, 0.6648], ["O", 0.8179, 0.1839, 0.8016], ["Zr", 0.1447, 0.4965, 0.9341], ["O", 0.3188, 0.9602, 0.8472], ["Zr", 0.5144, 0.3043, 0.9368], ["O", 0.0941, 0.2688, 0.7169], ["Zr", 0.7778, 0.8396, 0.8733], ["O", 0.0749, 0.8455, 0.8161], ["O", 0.513, 0.1747, 0.7267], ["Zr", 0.9669, 0.1453, 0.9367], ["Zr", 0.6514, 0.1973, 0.6883], ["O", 0.0663, 0.9991, 0.7742], ["O", 0.3028, 0.6281, 0.9584], ["Hf", 0.6311, 0.6575, 0.8077], ["Hf", 0.4786, 0.0698, 0.8741], ["O", 0.1223, 0.3238, 0.9593], ["O", 0.591, 0.7999, 0.8393], ["Hf", 0.6793, 0.9832, 0.8122], ["O", 0.8272, 0.3537, 0.8649], ["O", 0.5262, 0.5176, 0.7765], ["Zr", 0.8712, 0.8731, 0.7582], ["O", 0.8452, 0.0328, 0.8492], ["Hf", 0.121, 0.8561, 0.8602], ["O", 0.0131, 0.6168, 0.7741], ["Zr", 0.665, 0.6525, 0.934], ["O", 0.3096, 0.6147, 0.7736], ["Hf", 0.7806, 0.1687, 0.7545], ["O", 0.5483, 0.2618, 0.8525], ["O", 0.1401, 0.8479, 0.9593], ["O", 0.8067, 0.1102, 0.9614], ["Zr", 0.0225, 0.3723, 0.6911], ["O", 0.0387, 0.2973, 0.8571], ["Zr", 0.1201, 0.4816, 0.7893], ["O", 0.2445, 0.8785, 0.7176], ["Zr", 0.8198, 0.1776, 0.8784], ["O", 0.0865, 0.5297, 0.661], ["O", 0.1989, 0.1124, 0.7177], ["Zr", 0.1343, 0.195, 0.7536], ["O", 0.6727, 0.7994, 0.6644], ["O", 0.8404, 0.7366, 0.908], ["O", 0.9221, 0.8219, 0.7208], ["O", 0.8155, 0.7012, 0.7854], ["Hf", 0.236, 0.0322, 0.7995], ["O", 0.0333, 0.0215, 0.9589], ["O", 0.4973, 0.9627, 0.9579], ["O", 0.8237, 0.6543, 0.9607], ["Zr", 0.9309, 0.6398, 0.8115], ["Hf", 0.0576, 0.493, 0.8647], ["O", 0.6383, 0.0953, 0.8441], ["Hf", 0.5927, 0.9275, 0.9261], ["O", 0.6493, 0.8059, 0.9571], ["O", 0.6431, 0.115, 0.9043], ["O", 0.9636, 0.3706, 0.76], ["O", 0.2163, 0.1351, 0.836], ["Zr", 0.0992, 0.9299, 0.6943], ["O", 0.3338, 0.9515, 0.7795], ["Zr", 0.3969, 0.5894, 0.7378], ["O", 0.2405, 0.5305, 0.7093], ["Zr", 0.6684, 0.6038, 0.69], ["O", 0.1553, 0.3247, 0.7864], ["O", 0.1249, 0.1381, 0.9049], ["O", 0.5492, 0.0139, 0.6645], ["O", 0.591, 0.7283, 0.8996], ["O", 0.4073, 0.7853, 0.7229], ["Hf", 0.2156, 0.7027, 0.6933], ["O", 0.3951, 0.3966, 0.7266], ["O", 0.0108, 0.5417, 0.9601], ["O", 0.8961, 0.0721, 0.7532], ["Hf", 0.428, 0.97, 0.742], ["O", 0.6962, 0.8402, 0.7862], ["Hf", 0.1954, 0.032, 0.9318], ["O", 0.0256, 0.9997, 0.6643], ["O", 0.7205, 0.477, 0.8218], ["O", 0.9674, 0.2976, 0.911], ["O", 0.8458, 0.2243, 0.6659], ["O", 0.5974, 0.7096, 0.7187], ["Zr", 0.9908, 0.6917, 0.932], ["O", 0.5172, 0.4777, 0.9587], ["O", 0.5951, 0.0161, 0.7755], ["O", 0.0462, 0.5771, 0.9058], ["Zr", 0.2796, 0.287, 0.6885], ["O", 0.7539, 0.6829, 0.8464], ["O", 0.0088, 0.6532, 0.8554], ["Zr", 0.6067, 0.4633, 0.8601], ["O", 0.8047, 0.003, 0.9068], ["O", 0.1536, 0.3245, 0.6625], ["Hf", 0.7401, 0.3018, 0.8215], ["O", 0.6575, 0.3447, 0.6644], ["O", 0.3922, 0.1317, 0.908], ["Hf", 0.0775, 0.1392, 0.8604], ["O", 0.3366, 0.2102, 0.774], ["O", 0.1541, 0.8148, 0.6648], ["O", 0.4516, 0.8608, 0.8895], ["O", 0.4864, 0.4811, 0.6675], ["O", 0.0232, 0.5655, 0.712], ["O", 0.8266, 0.6604, 0.6648], ["Zr", 0.5625, 0.8554, 0.6896], ["O", 0.8171, 0.3025, 0.7174], ["O", 0.6447, 0.0282, 0.719], ["O", 0.4786, 0.5274, 0.8461]]}, "structure_after_r2scan": {"lattice_angstrom": [[9.567, 5.524, 0.0], [-9.567, 5.524, 0.0], [0.0, 0.0, 45.01]], "sites_fractional": [["Ga", 0.0116, 0.5067, 0.6225], ["Ga", 0.1688, 0.8338, 0.6229], ["Ga", 0.0102, 0.0071, 0.624], ["Ga", 0.1668, 0.3367, 0.622], ["Ga", 0.3401, 0.6744, 0.6239], ["Ga", 0.3413, 0.1729, 0.6235], ["Ga", 0.506, 0.503, 0.6243], ["Ga", 0.6756, 0.8348, 0.624], ["Ga", 0.506, 0.0025, 0.6225], ["Ga", 0.6719, 0.3406, 0.6227], ["Ga", 0.8422, 0.6741, 0.6249], ["Ga", 0.8366, 0.1752, 0.625], ["N", 0.1759, 0.6733, 0.608], ["N", 0.3375, 0.0024, 0.6101], ["N", 0.1737, 0.1723, 0.6087], ["N", 0.3381, 0.5052, 0.6106], ["N", 0.5095, 0.8374, 0.6092], ["N", 0.505, 0.3386, 0.6085], ["N", 0.6738, 0.6692, 0.6093], ["N", 0.8406, 0.0072, 0.6114], ["N", 0.6702, 0.1715, 0.6089], ["N", 0.8426, 0.5076, 0.6103], ["N", 0.0049, 0.8389, 0.609], ["N", 0.0012, 0.3359, 0.6081], ["Ga", 0.1681, 0.6676, 0.5653], ["Ga", 0.3337, 0.0003, 0.5662], ["Ga", 0.1675, 0.1671, 0.5657], ["Ga", 0.3343, 0.501, 0.5664], ["Ga", 0.5013, 0.8337, 0.5659], ["Ga", 0.5004, 0.3341, 0.5657], ["Ga", 0.6678, 0.6669, 0.5661], ["Ga", 0.8345, 0.0014, 0.5668], ["Ga", 0.6675, 0.1674, 0.5658], ["Ga", 0.8348, 0.5016, 0.5663], ["Ga", 0.0001, 0.8338, 0.5659], ["Ga", 0.9995, 0.3332, 0.5654], ["N", 0.0, 0.5, 0.5514], ["N", 0.1667, 0.8333, 0.5514], ["N", 0.0, 0.0, 0.5514], ["N", 0.1667, 0.3333, 0.5514], ["N", 0.3333, 0.6667, 0.5514], ["N", 0.3333, 0.1667, 0.5514], ["N", 0.5, 0.5, 0.5514], ["N", 0.6667, 0.8333, 0.5514], ["N", 0.5, 0.0, 0.5514], ["N", 0.6667, 0.3333, 0.5514], ["N", 0.8333, 0.6667, 0.5514], ["N", 0.8333, 0.1667, 0.5514], ["Ga", 0.0, 0.5, 0.508], ["Ga", 0.1667, 0.8333, 0.508], ["Ga", 0.0, 0.0, 0.508], ["Ga", 0.1667, 0.3333, 0.508], ["Ga", 0.3333, 0.6667, 0.508], ["Ga", 0.3333, 0.1667, 0.508], ["Ga", 0.5, 0.5, 0.508], ["Ga", 0.6667, 0.8333, 0.508], ["Ga", 0.5, 0.0, 0.508], ["Ga", 0.6667, 0.3333, 0.508], ["Ga", 0.8333, 0.6667, 0.508], ["Ga", 0.8333, 0.1667, 0.508], ["N", 0.1667, 0.6667, 0.4937], ["N", 0.3333, 1.0, 0.4937], ["N", 0.1667, 0.1667, 0.4937], ["N", 0.3333, 0.5, 0.4937], ["N", 0.5, 0.8333, 0.4937], ["N", 0.5, 0.3333, 0.4937], ["N", 0.6667, 0.6667, 0.4937], ["N", 0.8333, 1.0, 0.4937], ["N", 0.6667, 0.1667, 0.4937], ["N", 0.8333, 0.5, 0.4937], ["N", 0.0, 0.8333, 0.4937], ["N", 1.0, 0.3333, 0.4937], ["Ga", 0.1667, 0.6667, 0.4503], ["Ga", 0.3333, 1.0, 0.4503], ["Ga", 0.1667, 0.1667, 0.4503], ["Ga", 0.3333, 0.5, 0.4503], ["Ga", 0.5, 0.8333, 0.4503], ["Ga", 0.5, 0.3333, 0.4503], ["Ga", 0.6667, 0.6667, 0.4503], ["Ga", 0.8333, 1.0, 0.4503], ["Ga", 0.6667, 0.1667, 0.4503], ["Ga", 0.8333, 0.5, 0.4503], ["Ga", 0.0, 0.8333, 0.4503], ["Ga", 1.0, 0.3333, 0.4503], ["N", 0.0, 0.5, 0.436], ["N", 0.1667, 0.8333, 0.436], ["N", 0.0, 0.0, 0.436], ["N", 0.1667, 0.3333, 0.436], ["N", 0.3333, 0.6667, 0.436], ["N", 0.3333, 0.1667, 0.436], ["N", 0.5, 0.5, 0.436], ["N", 0.6667, 0.8333, 0.436], ["N", 0.5, 0.0, 0.436], ["N", 0.6667, 0.3333, 0.436], ["N", 0.8333, 0.6667, 0.436], ["N", 0.8333, 0.1667, 0.436], ["Ga", 0.0, 0.5, 0.3926], ["Ga", 0.1667, 0.8333, 0.3926], ["Ga", 0.0, 0.0, 0.3926], ["Ga", 0.1667, 0.3333, 0.3926], ["Ga", 0.3333, 0.6667, 0.3926], ["Ga", 0.3333, 0.1667, 0.3926], ["Ga", 0.5, 0.5, 0.3926], ["Ga", 0.6667, 0.8333, 0.3926], ["Ga", 0.5, 0.0, 0.3926], ["Ga", 0.6667, 0.3333, 0.3926], ["Ga", 0.8333, 0.6667, 0.3926], ["Ga", 0.8333, 0.1667, 0.3926], ["N", 0.1667, 0.6667, 0.3783], ["N", 0.3333, 1.0, 0.3783], ["N", 0.1667, 0.1667, 0.3783], ["N", 0.3333, 0.5, 0.3783], ["N", 0.5, 0.8333, 0.3783], ["N", 0.5, 0.3333, 0.3783], ["N", 0.6667, 0.6667, 0.3783], ["N", 0.8333, 1.0, 0.3783], ["N", 0.6667, 0.1667, 0.3783], ["N", 0.8333, 0.5, 0.3783], ["N", 0.0, 0.8333, 0.3783], ["N", 1.0, 0.3333, 0.3783], ["H", 0.3333, 1.0, 0.3557], ["H", 0.1667, 0.1667, 0.3557], ["H", 0.3333, 0.5, 0.3557], ["H", 0.5, 0.8333, 0.3557], ["H", 0.6667, 0.6667, 0.3557], ["H", 0.6667, 0.1667, 0.3557], ["H", 0.8333, 0.5, 0.3557], ["H", 0.0, 0.8333, 0.3557], ["H", 1.0, 0.3333, 0.3557], ["Ga", 0.9953, 0.5016, 0.0007], ["Ga", 0.1611, 0.8312, 0.9997], ["Ga", 0.9963, 0.9958, 0.0], ["Ga", 0.1572, 0.3294, 0.9992], ["Ga", 0.3277, 0.6622, 0.9971], ["Ga", 0.3282, 0.1641, 0.0026], ["Ga", 0.4939, 0.492, 0.0003], ["Ga", 0.6598, 0.8286, 0.9986], ["Ga", 0.4948, 0.9917, 0.9971], ["Ga", 0.6629, 0.3262, 0.0008], ["Ga", 0.8258, 0.6605, 0.0018], ["Ga", 0.8241, 0.1591, 0.0013], ["N", 0.1655, 0.6672, 0.0139], ["N", 0.3302, 0.9962, 0.0133], ["N", 0.1606, 0.1652, 0.0144], ["N", 0.3272, 0.4945, 0.0128], ["N", 0.4938, 0.8263, 0.0133], ["N", 0.4969, 0.3292, 0.0151], ["N", 0.659, 0.6619, 0.014], ["N", 0.8284, 0.9918, 0.0142], ["N", 0.6576, 0.1578, 0.0144], ["N", 0.827, 0.4948, 0.0149], ["N", 0.9939, 0.8292, 0.0145], ["N", 0.9923, 0.3314, 0.014], ["Ga", 0.1675, 0.6673, 0.0573], ["Ga", 0.3338, 0.9989, 0.0572], ["Ga", 0.1655, 0.1669, 0.0578], ["Ga", 0.3324, 0.4997, 0.0569], ["Ga", 0.499, 0.8323, 0.0567], ["Ga", 0.5002, 0.3334, 0.0581], ["Ga", 0.6655, 0.6667, 0.0575], ["Ga", 0.8325, 0.9981, 0.0575], ["Ga", 0.6648, 0.1649, 0.0576], ["Ga", 0.8327, 0.4992, 0.058], ["Ga", 0.9996, 0.8332, 0.0578], ["Ga", 0.9991, 0.3333, 0.0575], ["N", 0.0, 0.5, 0.0719], ["N", 0.1667, 0.8333, 0.0719], ["N", 0.0, 0.0, 0.0719], ["N", 0.1667, 0.3333, 0.0719], ["N", 0.3333, 0.6667, 0.0719], ["N", 0.3333, 0.1667, 0.0719], ["N", 0.5, 0.5, 0.0719], ["N", 0.6667, 0.8333, 0.0719], ["N", 0.5, 0.0, 0.0719], ["N", 0.6667, 0.3333, 0.0719], ["N", 0.8333, 0.6667, 0.0719], ["N", 0.8333, 0.1667, 0.0719], ["Ga", 0.0, 0.5, 0.1154], ["Ga", 0.1667, 0.8333, 0.1154], ["Ga", 0.0, 0.0, 0.1154], ["Ga", 0.1667, 0.3333, 0.1154], ["Ga", 0.3333, 0.6667, 0.1154], ["Ga", 0.3333, 0.1667, 0.1154], ["Ga", 0.5, 0.5, 0.1154], ["Ga", 0.6667, 0.8333, 0.1154], ["Ga", 0.5, 0.0, 0.1154], ["Ga", 0.6667, 0.3333, 0.1154], ["Ga", 0.8333, 0.6667, 0.1154], ["Ga", 0.8333, 0.1667, 0.1154], ["N", 0.1667, 0.6667, 0.1296], ["N", 0.3333, 1.0, 0.1296], ["N", 0.1667, 0.1667, 0.1296], ["N", 0.3333, 0.5, 0.1296], ["N", 0.5, 0.8333, 0.1296], ["N", 0.5, 0.3333, 0.1296], ["N", 0.6667, 0.6667, 0.1296], ["N", 0.8333, 1.0, 0.1296], ["N", 0.6667, 0.1667, 0.1296], ["N", 0.8333, 0.5, 0.1296], ["N", 0.0, 0.8333, 0.1296], ["N", 1.0, 0.3333, 0.1296], ["Ga", 0.1667, 0.6667, 0.1731], ["Ga", 0.3333, 1.0, 0.1731], ["Ga", 0.1667, 0.1667, 0.1731], ["Ga", 0.3333, 0.5, 0.1731], ["Ga", 0.5, 0.8333, 0.1731], ["Ga", 0.5, 0.3333, 0.1731], ["Ga", 0.6667, 0.6667, 0.1731], ["Ga", 0.8333, 1.0, 0.1731], ["Ga", 0.6667, 0.1667, 0.1731], ["Ga", 0.8333, 0.5, 0.1731], ["Ga", 0.0, 0.8333, 0.1731], ["Ga", 1.0, 0.3333, 0.1731], ["N", 0.0, 0.5, 0.1873], ["N", 0.1667, 0.8333, 0.1873], ["N", 0.0, 0.0, 0.1873], ["N", 0.1667, 0.3333, 0.1873], ["N", 0.3333, 0.6667, 0.1873], ["N", 0.3333, 0.1667, 0.1873], ["N", 0.5, 0.5, 0.1873], ["N", 0.6667, 0.8333, 0.1873], ["N", 0.5, 0.0, 0.1873], ["N", 0.6667, 0.3333, 0.1873], ["N", 0.8333, 0.6667, 0.1873], ["N", 0.8333, 0.1667, 0.1873], ["Ga", 0.0, 0.5, 0.2308], ["Ga", 0.1667, 0.8333, 0.2308], ["Ga", 0.0, 0.0, 0.2308], ["Ga", 0.1667, 0.3333, 0.2308], ["Ga", 0.3333, 0.6667, 0.2308], ["Ga", 0.3333, 0.1667, 0.2308], ["Ga", 0.5, 0.5, 0.2308], ["Ga", 0.6667, 0.8333, 0.2308], ["Ga", 0.5, 0.0, 0.2308], ["Ga", 0.6667, 0.3333, 0.2308], ["Ga", 0.8333, 0.6667, 0.2308], ["Ga", 0.8333, 0.1667, 0.2308], ["N", 0.1667, 0.6667, 0.245], ["N", 0.3333, 1.0, 0.245], ["N", 0.1667, 0.1667, 0.245], ["N", 0.3333, 0.5, 0.245], ["N", 0.5, 0.8333, 0.245], ["N", 0.5, 0.3333, 0.245], ["N", 0.6667, 0.6667, 0.245], ["N", 0.8333, 1.0, 0.245], ["N", 0.6667, 0.1667, 0.245], ["N", 0.8333, 0.5, 0.245], ["N", 0.0, 0.8333, 0.245], ["N", 1.0, 0.3333, 0.245], ["H", 0.3333, 1.0, 0.2677], ["H", 0.1667, 0.1667, 0.2677], ["H", 0.3333, 0.5, 0.2677], ["H", 0.5, 0.8333, 0.2677], ["H", 0.6667, 0.6667, 0.2677], ["H", 0.6667, 0.1667, 0.2677], ["H", 0.8333, 0.5, 0.2677], ["H", 0.0, 0.8333, 0.2677], ["H", 1.0, 0.3333, 0.2677], ["O", 0.9742, 0.9187, 0.8644], ["Zr", 0.3694, 0.6467, 0.8627], ["Hf", 0.8515, 0.4732, 0.7419], ["O", 0.6465, 0.3057, 0.9601], ["Zr", 0.4945, 0.3301, 0.7523], ["O", 0.9227, 0.4378, 0.8188], ["O", 0.3246, 0.1714, 0.9611], ["O", 0.3625, 0.7206, 0.6647], ["O", 0.6636, 0.3172, 0.7745], ["O", 0.2221, 0.5135, 0.8922], ["O", 0.1162, 0.8582, 0.9052], ["O", 0.672, 0.4771, 0.725], ["O", 0.5835, 0.4551, 0.9047], ["O", 0.194, 0.5725, 0.8372], ["O", 0.3461, 0.1875, 0.6642], ["O", 0.7794, 0.1637, 0.8004], ["Zr", 0.1359, 0.4937, 0.9338], ["O", 0.2906, 0.9486, 0.846], ["Zr", 0.502, 0.2973, 0.9366], ["O", 0.0559, 0.2399, 0.7167], ["Zr", 0.7681, 0.8276, 0.8757], ["O", 0.049, 0.8284, 0.8167], ["O", 0.4791, 0.1564, 0.7255], ["Zr", 0.9532, 0.1435, 0.936], ["Zr", 0.6233, 0.1865, 0.6885], ["O", 0.048, 0.992, 0.777], ["O", 0.2989, 0.629, 0.9567], ["Hf", 0.594, 0.6429, 0.806], ["Hf", 0.4527, 0.0547, 0.8736], ["O", 0.1149, 0.3221, 0.9581], ["O", 0.5149, 0.7647, 0.8298], ["Hf", 0.6355, 0.9608, 0.8108], ["O", 0.7974, 0.3317, 0.8651], ["O", 0.4944, 0.5081, 0.7729], ["Zr", 0.8552, 0.8637, 0.7609], ["O", 0.8021, 0.0012, 0.8491], ["Hf", 0.0949, 0.8317, 0.8607], ["O", 0.9825, 0.6021, 0.7737], ["Zr", 0.6492, 0.644, 0.9344], ["O", 0.2744, 0.5915, 0.7714], ["Hf", 0.7599, 0.1485, 0.7537], ["O", 0.5194, 0.2461, 0.8519], ["O", 0.1327, 0.8453, 0.9591], ["O", 0.8043, 0.1182, 0.962], ["Zr", 0.9991, 0.3538, 0.6912], ["O", 0.0025, 0.2722, 0.8543], ["Zr", 0.0924, 0.4624, 0.7905], ["O", 0.2023, 0.8503, 0.7172], ["Zr", 0.7911, 0.1532, 0.877], ["O", 0.0706, 0.5168, 0.6611], ["O", 0.1374, 0.054, 0.7185], ["Zr", 0.1234, 0.1835, 0.7535], ["O", 0.6758, 0.8168, 0.6655], ["O", 0.8265, 0.7266, 0.9076], ["O", 0.8679, 0.7865, 0.7219], ["O", 0.783, 0.6823, 0.7863], ["Hf", 0.2157, 0.0173, 0.8016], ["O", 0.0211, 0.0193, 0.9583], ["O", 0.4831, 0.9522, 0.9571], ["O", 0.8119, 0.6499, 0.9605], ["Zr", 0.9021, 0.6231, 0.8111], ["Hf", 0.0196, 0.4657, 0.8658], ["O", 0.6082, 0.0792, 0.8436], ["Hf", 0.5638, 0.904, 0.9242], ["O", 0.6374, 0.7993, 0.9569], ["O", 0.6146, 0.0905, 0.903], ["O", 0.9334, 0.355, 0.7604], ["O", 0.202, 0.1382, 0.8354], ["Zr", 0.0442, 0.8699, 0.6933], ["O", 0.3012, 0.9305, 0.7788], ["Zr", 0.3651, 0.5604, 0.7369], ["O", 0.2092, 0.511, 0.709], ["Zr", 0.6786, 0.6232, 0.6919], ["O", 0.1258, 0.3057, 0.7859], ["O", 0.1092, 0.1299, 0.9041], ["O", 0.5308, 0.0065, 0.664], ["O", 0.5749, 0.7223, 0.8998], ["O", 0.3792, 0.771, 0.7223], ["Hf", 0.1941, 0.6825, 0.6929], ["O", 0.3316, 0.3469, 0.7271], ["O", 0.0043, 0.5392, 0.9603], ["O", 0.8726, 0.0542, 0.7527], ["Hf", 0.3932, 0.9502, 0.7413], ["O", 0.6823, 0.8341, 0.7862], ["Hf", 0.182, 0.0278, 0.9317], ["O", 0.0507, 0.015, 0.6647], ["O", 0.6936, 0.4668, 0.8235], ["O", 0.9501, 0.2889, 0.9084], ["O", 0.8318, 0.2112, 0.6655], ["O", 0.5605, 0.6883, 0.717], ["Zr", 0.9804, 0.6861, 0.933], ["O", 0.5059, 0.4716, 0.9588], ["O", 0.5622, 0.9959, 0.7732], ["O", 0.0314, 0.5718, 0.9057], ["Zr", 0.2105, 0.2106, 0.6874], ["O", 0.7075, 0.6739, 0.8463], ["O", 0.977, 0.6309, 0.8553], ["Zr", 0.5713, 0.4467, 0.8596], ["O", 0.7862, 0.9931, 0.9074], ["O", 0.1337, 0.3081, 0.6624], ["Hf", 0.709, 0.2869, 0.8209], ["O", 0.6636, 0.3408, 0.6633], ["O", 0.3755, 0.1246, 0.9077], ["Hf", 0.0602, 0.1288, 0.86], ["O", 0.3163, 0.192, 0.7746], ["O", 0.1429, 0.8016, 0.6634], ["O", 0.4204, 0.8402, 0.8875], ["O", 0.5294, 0.5143, 0.6648], ["O", 0.9933, 0.5543, 0.7112], ["O", 0.8547, 0.7004, 0.6664], ["Zr", 0.5426, 0.8452, 0.6898], ["O", 0.7905, 0.2857, 0.7175], ["O", 0.6194, 0.0163, 0.7182], ["O", 0.4401, 0.5061, 0.8452]]}, "definitions": "The barrier for holes is the channel's valence edge less the insulator's, and that for electrons is the insulator's conduction edge less the channel's. By our own rule, the glass's valence edge passes over one filled level for every 20 anions, which in oxides usually puts it 0.2 to 0.7 eV under the highest, and with nitrogen can put it further. Its conduction edge passes over up to as many empty levels that are spread over fewer than ten atoms.", "run_times": ["r²SCAN and HSE06 on the channel's crystal (4 atoms): 11 s on 16 vCPUs (Intel Xeon).", "melt, quench and vibrations of the glass with PET-MAD, 6 runs (99 atoms): 1,718 to 1,877 s each on 4 vCPUs (AMD EPYC).", "r²SCAN relaxation of the glass in the DFT code, 6 runs (99 atoms): 141 to 843 s each on 16 vCPUs (AMD EPYC, Intel Xeon).", "levels of the glass in the DFT code, once with HSE06 and twice with dielectric-dependent PBE0, 6 runs (99 atoms): 269 to 452 s each on 16 vCPUs (AMD EPYC).", "melt and quench of the insulator on the channel with PET-MAD, 10 runs (282 atoms): 961 to 1,487 s each on 16 vCPUs (AMD EPYC).", "r²SCAN relaxation of the stack in the DFT code, 10 runs (372 atoms): 324 to 933 s each on 16 vCPUs (Intel Xeon)."]}